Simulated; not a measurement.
{"formula": "NiFeCr4S8", "space_group": "F-43m", "property": "electronic permittivity and Born charges", "method": {"name": "HSE06 perturbation theory, with the ions held, on the structure from r²SCAN, in its magnetic order and averaged over that order's domains", "program": "dft", "known_error": "In our tests of HSE06 on 15 magnetic insulators, beside four in which it gave no value or didn't finish, the electronic permittivity was typically 6% from the measured one, and no crystal's mean error was much over 10%, except in two compounds of Eu, whose values were 20 and 51% too high."}, "notes": ["HSE06, or a U, can also open a gap in a crystal that is really a metal, and an insulator's response then doesn't apply to it.", "The indices and the reflectance, at normal incidence, hold well below the gap and above the vibrations, and the polarisability is by Clausius and Mossotti's relation.", "Tensors have x along a and y in the plane of a and b, and a Born tensor is that of the atom at its site's listed position, with a row for each direction of the field. An element's sites are numbered in the structure's order.", "The structure's stability wasn't tested in HSE06.", "The remaining notes are on the crystal's structure and ground state.", "r²SCAN can give a metal moments that are too large, or that the real one lacks, and can choose the wrong order."], "caution": "Some of these results are doubtful; see the notes after them.", "values": {"electronic_permittivity": 13.5, "refractive_index": 3.68, "principal_refractive_indices": [3.677, 3.677, 3.677], "birefringence": 0.0, "reflectance_below_the_gap": 0.328, "electronic_polarisability_Å3_per_formula_unit": 46.5, "electronic_permittivity_tensor": [[13.5, 0, 0], [0, 13.5, 0], [0, 0, 13.5]], "born_charges_e": [{"site": "Ni", "mean": -0.24}, {"site": "Fe", "mean": 3.58}, {"site": "Cr", "mean": 2.39, "tensor": [[2.39, 0.39, 0.39], [0.39, 2.39, 0.39], [0.39, 0.39, 2.39]]}, {"site": "S1", "mean": -2.32, "tensor": [[-2.32, -0.89, -0.89], [-0.89, -2.32, -0.89], [-0.89, -0.89, -2.32]]}, {"site": "S2", "mean": -0.91, "tensor": [[-0.91, 0.31, 0.31], [0.31, -0.91, 0.31], [0.31, 0.31, -0.91]]}]}, "structure": {"cell": {"a": 9.885}, "sites": [["Ni", "4a", 0, 0, 0], ["Fe", "4c", 0.25, 0.25, 0.25], ["Cr", "16e", 0.6267, 0.6267, 0.6267], ["S", "16e", 0.3827, 0.3827, 0.3827], ["S", "16e", 0.8682, 0.8682, 0.8682]], "relaxed_in": "r²SCAN", "starting_structure": "a calculated one from the Materials Project"}, "ground_state": {"method": "r²SCAN", "program": "dft", "energy_above_hull_meV_per_atom": 0, "magnetic_order": "ferrimagnetic"}, "notes_on_the_results": {"notes": ["The crystal has no gap in r²SCAN, and a separate run found one of 0.88 eV in HSE06.", "Where the gap without exact exchange is narrow or closed, as it is here, HSE06's electronic permittivity can be far off.", "The remaining notes are on the crystal's structure and ground state.", "A distortion to a lower symmetry strains the crystal by up to 2.0% and shifts atoms by up to 0.07 Å, which is averaged out in the structure that is given.", "The ground state's bands, in r²SCAN, touch or overlap only slightly, and that functional can close a real gap."]}, "run_times": {"this_property": ["HSE06 single point (14 atoms, 45 k-points, spin-polarised): 70 s on 16 vCPUs (Intel Xeon).", "HSE06 DFPT permittivity and Born charges with their ground state (14 atoms, 45 k-points, further k-points of its own for the field's response, spin-polarised): 10 min on 32 vCPUs (Intel Xeon).", "Together these used 5.8 vCPU-hours."]}}